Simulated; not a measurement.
{"formula": "U3Ni5Al19", "space_group": "Cmcm", "property": "relaxed structure and formation energy", "method": {"name": "r²SCAN", "program": "dft", "known_error": "On compounds of Pa to Cm in our tests, with or without rVV10, it missed over 50 measured formation enthalpies by 0.07 to 0.08 eV per atom and 147 volumes by 2.2% on average. Its competing phases and elements may have used any of our builds. Put on one zero, their energies agreed within 0.13 meV per atom in nine of ten, but about one magnetic run in fifty ended in another state."}, "notes": ["A learned potential took the relaxation's first steps, and DFT finished it. No distortion of lower symmetry was looked for, except any that an order of spins or orbitals brings, so the crystal may be unstable against one.", "The values with spin–orbit coupling rest on a further run, with no atom moved and the spins started along c. All the others leave it out. With Pa to Cm we haven't tested the coupling's effect on the formation energy against measurement, and it can differ much between functionals and between programs.", "The hull is built from a list of measured and predicted phases of these elements, in the same method. Most of those were relaxed by a learned potential and then loosely by DFT, which in a few left the potential's cell as it was.", "In our tests the cohesive energies of 22 transition metals missed by 0.4 eV per atom on average, and a compound carries its elements' errors in proportion.", "In our tests the cohesive energies of Th to Cm missed by up to 1 eV per atom.", "The states at the Fermi level are averaged over about 0.1 eV.", "A label such as U1 counts that element's sites, in the structure's order.", "Our list of phases has no other structure of this formula, so none was compared.", "A partly filled 5f shell has several states in r²SCAN, and a calculation can end in one that is up to 0.1 eV per atom above the lowest, with another gap and another ranking of the magnetic orders. In our tests, r²SCAN's volumes for metals with moments on uranium ran from 4% too small to 7% too large.", "The moments on uranium are the spins alone, without the orbital moment, which opposes the spin and is usually as large or larger. The real moments on uranium, and their order, may be quite different, and in many such metals they vanish.", "Uranium has no stable isotope, so this crystal is radioactive.", "DFT can miss strong correlation in the 5f bands of uranium, so the real states at the Fermi level may be quite different.", "r²SCAN can give a metal moments that are too large, or that the real one lacks, and can choose the wrong order."], "values": {"formation_energy_eV_per_atom": -0.434, "energy_above_hull_meV_per_atom": 0, "cohesive_energy_eV_per_atom": 4.43, "band_gap_eV": 0.0, "states_at_fermi_level_per_eV_per_atom": 0.34, "unenhanced_sommerfeld_coefficient_mJ_per_K2_per_mol_of_atoms": 0.81, "density_g_per_cm3": 5.8, "volume_Å3_per_atom": 16.13, "magnetic_order": "antiferromagnetic", "kind_of_order_is_decided_in_this_method": true, "net_moment_μB_per_formula_unit": 0.0, "formation_energy_with_spin_orbit_eV_per_atom": -0.436, "band_gap_with_spin_orbit_eV": 0.0, "states_at_fermi_level_with_spin_orbit_per_eV_per_atom": 0.37, "dimensions_of_bonding": 3, "is_polar": false, "nearest_neighbours_Å": {"Ni–Al": 2.35, "Al–Al": 2.6, "U–Al": 3.05}, "neighbours": {"U1 and U2": "13 Al at 3.05 to 3.38 Å and 2 Ni at 3.25 to 3.27 Å", "Ni1": "7 Al (1 at 2.35, 2 at 2.43 and 4 at 2.47 Å) and 2 U at 3.27 Å", "Ni2": "8 Al at 2.37 to 2.53 Å and 2 U at 3.25 Å", "Ni3": "10 Al at 2.40 to 3.05 Å", "Al1": "1 Ni at 2.35 Å, 8 Al (4 at 2.88 and 4 at 3.04 Å) and 3 U (1 at 3.06 and 2 at 3.11 Å) [distorted cuboctahedron]", "Al2": "3 Ni at 2.52 Å, 7 Al at 2.70 to 3.03 Å and 2 U at 3.08 Å", "Al3": "2 Ni at 2.47 Å, 7 Al at 2.62 to 3.19 Å and 3 U (2 at 3.05 and 1 at 3.34 Å)", "Al4": "3 Ni (1 at 2.37 and 2 at 2.47 Å) and 7 Al at 2.67 to 3.03 Å", "Al5": "8 Al at 2.67 to 2.96 Å, 2 Ni at 2.74 Å and 2 U at 3.11 and 3.22 Å", "Al6": "3 Ni (2 at 2.38 and 1 at 2.53 Å), 7 Al (6 at 2.60 to 2.75 and 1 at 3.18 Å) and 1 U at 3.06 Å", "Al7": "8 Al at 2.82 to 3.19 Å and 4 U (2 at 3.07 and 2 at 3.09 Å) [cuboctahedron]", "Al8": "2 Ni at 2.46 and 2.47 Å, 8 Al at 2.70 to 3.18 Å and 2 U at 3.10 Å", "Al9": "4 Ni (1 at 2.40, 2 at 2.52 and 1 at 3.05 Å), 6 Al at 2.65 to 2.82 Å and 1 U at 3.27 Å", "Al10": "2 Ni at 2.43 and 2.45 Å (156° apart), 7 Al at 2.74 to 3.05 Å and 3 U (2 at 3.17 and 1 at 3.38 Å)"}, "lowest_mixture_of_other_formulas": [{"formula": "UAl3", "space_group": "Pm-3m", "share_of_atoms": 0.444, "formation_energy_eV_per_atom": -0.284, "structure_is_from": "the Materials Project"}, {"formula": "Ni2Al3", "space_group": "P-3m1", "share_of_atoms": 0.309, "formation_energy_eV_per_atom": -0.64, "structure_is_from": "the Materials Project"}, {"formula": "NiAl3", "space_group": "Pnma", "share_of_atoms": 0.247, "formation_energy_eV_per_atom": -0.412, "structure_is_from": "the Materials Project"}], "energy_above_that_mixture_meV_per_atom": -8}, "structure": {"cell": {"a": 4.06, "b": 15.94, "c": 26.925}, "sites": [["U", "4c", 0, 0.1137, 0.25], ["U", "8f", 0, 0.3307, 0.1356], ["Ni", "4c", 0, 0.4531, 0.25], ["Ni", "8f", 0, 0.1598, 0.5418], ["Ni", "8f", 0, 0.4474, 0.5829], ["Al", "4c", 0, 0.3054, 0.25], ["Al", "8f", 0, 0.0366, 0.6002], ["Al", "8f", 0, 0.0788, 0.7013], ["Al", "8f", 0, 0.0953, 0.0375], ["Al", "8f", 0, 0.1284, 0.1348], ["Al", "8f", 0, 0.2652, 0.0287], ["Al", "8f", 0, 0.2786, 0.6927], ["Al", "8f", 0, 0.2929, 0.5882], ["Al", "8f", 0, 0.4317, 0.0301], ["Al", "8f", 0, 0.4671, 0.673]], "relaxed_in": "r²SCAN", "before_relaxation": {"source": "a calculated one from the Materials Project", "space_group": "Cmcm", "cell": {"a": 4.069, "b": 15.859, "c": 26.862}, "sites": [["U", "4c", 0, 0.1161, 0.25], ["U", "8f", 0, 0.3322, 0.136], ["Ni", "4c", 0, 0.4558, 0.25], ["Ni", "8f", 0, 0.1595, 0.5429], ["Ni", "8f", 0, 0.4469, 0.584], ["Al", "4c", 0, 0.3054, 0.25], ["Al", "8f", 0, 0.0367, 0.6016], ["Al", "8f", 0, 0.0783, 0.7009], ["Al", "8f", 0, 0.0933, 0.0371], ["Al", "8f", 0, 0.1316, 0.1365], ["Al", "8f", 0, 0.2643, 0.0294], ["Al", "8f", 0, 0.2759, 0.6941], ["Al", "8f", 0, 0.2917, 0.5892], ["Al", "8f", 0, 0.4321, 0.0308], ["Al", "8f", 0, 0.4632, 0.674]]}}, "notes_on_the_results": {"notes": ["The formation energy is relative to α-U, ferromagnetic fcc Ni and fcc Al.", "The relaxed crystal is itself among the listed phases, one from the Materials Project, and the Materials Project or the COD lists a sample in its space group."]}, "run_times": {"relaxation_and_ground_state": ["The learned potential PET-OMat, first guess at the structure, which DFT may not use (54 atoms): 9 s on 4 vCPUs (Intel Xeon).", "r²SCAN single point, 3 runs: from 24 s (54 atoms, 96 k-points, light settings) to 4.9 min (108 atoms, 48 k-points, spin-polarised) on 16 vCPUs (AMD EPYC), summing to 5.8 min.", "r²SCAN relaxation, 3 runs (spin-polarised): from 16 min (54 atoms, 48 k-points, 7 steps) to 29 min (108 atoms, 24 k-points, 5 steps) on 16 vCPUs (AMD EPYC), summing to 61 min.", "r²SCAN single point, 18 runs (spin-polarised): from 2.8 min (54 atoms, 80 k-points, light settings) to 19 min (108 atoms, 48 k-points, light settings) on 16 vCPUs (AMD EPYC), summing to 2.2 h.", "r²SCAN single point (108 atoms, 48 k-points, spin-polarised, light settings): 91 min on 32 vCPUs (Intel Xeon).", "r²SCAN single point, with its SCF unconverged (108 atoms, 48 k-points, spin-polarised, light settings): 39 min on 16 vCPUs (AMD EPYC).", "r²SCAN single point with band energies (108 atoms, 48 k-points, bands at 57 k-points, spin-polarised): 8.1 min on 16 vCPUs (AMD EPYC).", "r²SCAN single point with density of states (108 atoms, 14 k-points, 112-point k-mesh for the density of states, spin-polarised): 2.8 min on 16 vCPUs (AMD EPYC).", "r²SCAN+SOC single point with density of states (108 atoms, 14 k-points, 112-point k-mesh for the density of states): 19 min on 16 vCPUs (AMD EPYC).", "Together these used 120 vCPU-hours."]}}